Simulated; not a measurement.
{"formula": "MnCrVO4", "space_group": "Imma", "property": "electric field gradients and quadrupole couplings", "method": {"name": "r²SCAN+U (U = 1.7 eV on Mn, 1 eV on Cr and 1 eV on V)", "program": "dft", "known_error": "In our tests on 74 crystals, none a known magnet or with a U, 83 quadrupole couplings lay typically 10% from the measured ones, but small ones can be far off, and in four salts with nearly degenerate d orbitals Fe's Mössbauer splittings were mostly 1.6 to 3 times too large."}, "notes": ["The gradients are for atoms at rest. Vzz is the tensor's principal value of largest size. A coupling is the size of eQVzz/h, for the isotope's tabulated quadrupole moment Q (Stone, IAEA, INDC(NDS)-0833, 2021). A site's number counts its element's sites in the structure's order.", "The remaining notes are on the crystal's structure and ground state.", "In our tests on oxides, the gap in r²SCAN with a U missed measured ones by 0.5 eV on average, and was about as often too wide as too narrow.", "r²SCAN+U can choose the wrong magnetic order, or give one to a crystal that really has none."], "caution": "Some of these results are doubtful; see the notes after them.", "values": {"sites": {"Mn": {"Vzz_1e21_V_per_m2": -0.74, "asymmetry": 0.76, "isotope": "55Mn", "quadrupole_coupling_size_MHz": 5.94, "highest_NQR_line_MHz": 1.64}, "Cr": {"Vzz_1e21_V_per_m2": -1.38, "asymmetry": 0.43, "isotope": "53Cr", "quadrupole_coupling_size_MHz": 5.0, "highest_NQR_line_MHz": 2.58}, "V": {"Vzz_1e21_V_per_m2": 7.35, "asymmetry": 0.99, "isotope": "51V", "quadrupole_coupling_size_MHz": 9.24, "highest_NQR_line_MHz": 1.77}, "O1": {"Vzz_1e21_V_per_m2": 1.64, "asymmetry": 0.11, "isotope": "17O", "quadrupole_coupling_size_MHz": 1.01, "highest_NQR_line_MHz": 0.304}, "O2": {"Vzz_1e21_V_per_m2": -1.45, "asymmetry": 0.6, "isotope": "17O", "quadrupole_coupling_size_MHz": 0.897, "highest_NQR_line_MHz": 0.253}}}, "structure": {"cell": {"a": 5.98, "b": 6.005, "c": 8.527}, "sites": [["Mn", "4e", 0, 0.25, 0.6256], ["Cr", "4a", 0, 0, 0], ["V", "4c", 0.25, 0.25, 0.25], ["O", "8h", 0, 0.0254, 0.235], ["O", "8i", 0.2211, 0.25, 0.0106]], "relaxed_in": "r²SCAN+U (U = 1.7 eV on Mn, 1 eV on Cr and 1 eV on V)", "starting_structure": "a guess, made by putting other elements into another crystal's structure, and relaxing or resizing it with learned potentials"}, "ground_state": {"method": "r²SCAN+U", "program": "dft", "energy_above_hull_meV_per_atom": 5, "magnetic_order": "ferrimagnetic", "kind_of_order_is_decided_in_this_method": false}, "notes_on_the_results": {"notes": ["By Löwdin's projections, V's d orbitals hold 3.28 electrons, and dxy + dx²−y² − (dxz + dyz)/2 − dz² is +0.45, with z along the axis of Vzz. These counts move charge from anions to cations, so they compare only between sites with like neighbours, and to about 0.03 electron. A positive imbalance makes Vzz more positive, but uneven p orbitals, which aren't counted, often outweigh it.", "The gradients are those of the magnetic state, whose order, uneven filling of the orbitals or slight distortion can give a site a gradient or an asymmetry that the structure's symmetry forbids. Where it makes a site's atoms differ, the largest is given. Vzz runs from −0.74 to −0.67 at Mn, from −1.38 to −1.09 at Cr, from +1.13 to +1.64 at O1 and from −1.45 to −1.14 at O2. An NQR line leaves out the hyperfine field of that order, which would split it.", "Where the asymmetry is near 1, Vzz's sign and axis say little.", "The remaining notes are on the crystal's structure and ground state.", "The magnetic order is undecided, since the lowest states are too close to rank with confidence.", "The electrons with a U may settle in several states, and this is the lowest that a search found in this cell."]}, "run_times": {"this_property": ["r²SCAN+U single point with electric field gradients (14 atoms, 240 k-points, spin-polarised): 51 s on 16 vCPUs (AMD EPYC).", "r²SCAN+U single point (14 atoms, 240 k-points, spin-polarised): 50 s on 16 vCPUs (AMD EPYC).", "Together these used 27 vCPU-minutes."]}}